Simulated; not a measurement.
{"formula": "C13H18F3NO4", "space_group": "P2_1", "property": "band gap", "method": {"name": "HSE06, without phonons or spin–orbit coupling, but for the values that name the coupling", "program": "dft", "known_error": "In our tests on crystals of molecules or rare-gas atoms, HSE06's gap was 2 to 4.6 eV narrower than our G₀W₀'s and 3.8 narrower than one measured band gap, though 0.3 above one edge of absorption."}, "notes": ["HSE06's band edges were sought on its k-mesh, at points where the ground state's bands lie at or near their edges, and where its own levels pointed to a narrower gap. So a place that symmetry doesn't fix is usually taken from those bands, and is only rough.", "Coordinates of k are in the reciprocal axes of the conventional cell."], "structure": {"cell": {"a": 9.437, "b": 5.409, "c": 13.263, "beta": 101.45}, "sites": [["C", "2a", 0.0093, 0, 0.1813], ["C", "2a", 0.0446, 0.2237, 0.254], ["C", "2a", 0.088, 0.7965, 0.7021], ["C", "2a", 0.122, 0.9371, 0.1143], ["C", "2a", 0.1676, 0.0079, 0.4081], ["C", "2a", 0.2447, 0.6194, 0.8463], ["C", "2a", 0.2678, 0.9912, 0.1767], ["C", "2a", 0.286, 0.3785, 0.3488], ["C", "2a", 0.2926, 0.4004, 0.7897], ["C", "2a", 0.2995, -0.0171, 0.4989], ["C", "2a", 0.3192, 0.2218, 0.1832], ["C", "2a", 0.3606, 0.7019, 0.9356], ["C", "2a", 0.4014, 0.3154, 0.2832], ["H", "2a", 0.0059, 0.3334, 0.7754], ["H", "2a", 0.0712, 0.3775, 0.2078], ["H", "2a", 0.0682, 0.9742, 0.6628], ["H", "2a", 0.1005, 0.0594, 0.047], ["H", "2a", 0.1083, 0.6586, 0.6467], ["H", "2a", 0.115, 0.662, 0.0155], ["H", "2a", 0.2105, 0.3412, 0.7245], ["H", "2a", 0.2319, 0.5512, 0.3218], ["H", "2a", 0.2684, 0.3584, 0.1273], ["H", "2a", 0.317, 0.2436, 0.8417], ["H", "2a", 0.3135, 0.855, 0.2346], ["H", "2a", 0.3246, 0.8652, 0.9718], ["H", "2a", 0.3369, 0.4058, 0.429], ["H", "2a", 0.3896, 0.4515, 0.7615], ["H", "2a", 0.3849, 0.5542, 0.9923], ["H", "2a", 0.4588, 0.7461, 0.9078], ["H", "2a", 0.4651, 0.4817, 0.2772], ["H", "2a", 0.4741, 0.1748, 0.3233], ["O", "2a", 0.0718, 0.8536, 0.4037], ["O", "2a", 0.098, 0.6862, 0.0851], ["O", "2a", 0.1218, 0.5564, 0.8902], ["O", "2a", 0.2104, 0.8293, 0.7825], ["N", "2a", 0.1698, 0.1934, 0.3408], ["F", "2a", 0.2895, 0.773, 0.5491], ["F", "2a", 0.3072, 0.1695, 0.5667], ["F", "2a", 0.4267, 0.975, 0.4666]], "relaxed_in": "r²SCAN+rVV10", "starting_structure": "a measured one from the Crystallography Open Database"}, "values": {"band_gap_eV": 5.37, "gap_type": "indirect, but nearly direct", "valence_top_at": "near k = (0.51, 0.37, −0.08)", "conduction_bottom_at": "near k = (0, 0.43, 0.17)", "least_direct_gap_eV": 5.39, "least_direct_gap_at": "near k = (0.36, 0.42, −0.29)", "band_gap_with_spin_orbit_eV": 5.37}, "ground_state": {"method": "r²SCAN+rVV10", "program": "dft", "energy_above_hull_meV_per_atom": 271, "band_gap_eV": 4.31, "magnetic_order": "none"}, "notes_on_the_results": {"notes": ["Spin–orbit coupling doesn't change the gap in r²SCAN on this structure, and so is taken not to change HSE06's.", "The remaining notes are on the crystal's structure and ground state.", "Its volume ends 6% smaller than in the measured structure from which it began. The calculation leaves out thermal and zero-point expansion."]}, "run_times": {"this_property": ["HSE06 single point with band energies (78 atoms, 8 k-points, bands at 8 k-points): 74 s on 32 vCPUs (Intel Xeon).", "r²SCAN single point, 2 runs (78 atoms): 10 s (18 k-points) and 47 s (60 k-points) on 16 vCPUs.", "r²SCAN single point with band energies, 3 runs (78 atoms, 18 k-points): from 48 s (bands at 23 k-points) to 68 s (bands at 52 k-points) on 16 vCPUs (Intel Xeon), summing to 2.9 min.", "r²SCAN+SOC single point with band energies (78 atoms, 18 k-points, with a search for the band edges over many further k-points): 5.8 min on 16 vCPUs (Intel Xeon).", "Together these used 3.2 vCPU-hours.", "Of these, the runs added for a study of the band edges with spin–orbit coupling (methods run: r²SCAN, r²SCAN+SOC) used 2.6 vCPU-hours.", "A calculation may also rest on runs that weren't added for it."]}}